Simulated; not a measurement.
{"formula": "Pt4SnSi", "space_group": "R-3m", "property": "relaxed structure and formation energy", "method": {"name": "r²SCAN", "program": "our DFT code", "known_error": "On alloys and other crystals with few anions or none in our tests, it missed measured formation enthalpies by 0.05 eV per atom and volumes by 1.5% on average. Its competing phases and elements may have used any of our builds. Put on one zero, their energies agreed within 0.13 meV per atom in nine of ten, but about one magnetic run in fifty ended in another state."}, "notes": ["The values with spin–orbit coupling rest on a further run, with no atom moved. All the others leave it out. In our tests on six compounds, our DFT code and VASP differed by 0.01 eV per atom on average in the coupling's effect on the formation energy.", "The hull is built from a list of measured and predicted phases of these elements, in the same method. Most of those were relaxed by a learned potential and then loosely by DFT, which in a few left the potential's cell as it was.", "In our tests the cohesive energies of 22 transition metals missed by 0.4 eV per atom on average, and a compound carries its elements' errors in proportion.", "The states at the Fermi level are averaged over about 0.1 eV.", "A label such as Pt1 counts that element's sites, in the structure's order.", "The formation energy is relative to fcc Pt, grey Sn and diamond Si.", "Our list of phases has no other structure of this formula, so none was compared.", "r²SCAN puts grey tin, the reference for Sn, about 0.1 eV per atom too far below white tin, the metal (against the real difference in Mehl et al., arXiv:2010.07168). So a metal's formation energy can be about 0.1 eV too high for each Sn atom, as our fit to measured intermetallics also finds, with a wide scatter. That changes its energy above the hull only where elemental Sn is a competing phase."], "values": {"formation_energy_eV_per_atom": -0.56, "energy_above_hull_meV_per_atom": 68, "cohesive_energy_eV_per_atom": 5.67, "band_gap_eV": 0.0, "states_at_fermi_level_per_eV_per_atom": 0.18, "unenhanced_sommerfeld_coefficient_mJ_per_K2_per_mol_of_atoms": 0.43, "density_g_per_cm3": 15.0, "volume_Å3_per_atom": 17.1, "magnetic_order": "none", "formation_energy_with_spin_orbit_eV_per_atom": -0.514, "band_gap_with_spin_orbit_eV": 0.0, "states_at_fermi_level_with_spin_orbit_per_eV_per_atom": 0.19, "dimensions_of_bonding": 3, "is_polar": false, "nearest_neighbours_Å": {"Pt–Si": 2.37, "Pt–Sn": 2.64}, "neighbours": {"Pt1": "3 Si at 2.48 Å and 6 Pt at 2.83 Å", "Pt2": "1 Si at 2.37 Å, 3 Sn at 2.64 Å and 3 Pt at 2.83 Å", "Sn": "6 Pt at 2.64 Å [octahedron, angles 80 to 100°]", "Si": "8 Pt (2 at 2.37 and 6 at 2.48 Å) [cube]"}, "lowest_mixture_of_other_formulas": [{"formula": "Pt5SnSi", "space_group": "P4/mmm", "share_of_atoms": 0.583, "formation_energy_eV_per_atom": -0.574, "structure_is_from": "the Materials Project"}, {"formula": "Pt2Si", "space_group": "I4/mmm", "share_of_atoms": 0.25, "formation_energy_eV_per_atom": -0.769, "structure_is_from": "the Materials Project"}, {"formula": "PtSn", "space_group": "P6_3/mmc", "share_of_atoms": 0.167, "formation_energy_eV_per_atom": -0.607, "structure_is_from": "the Materials Project"}], "energy_above_that_mixture_meV_per_atom": 68}, "structure": {"cell": {"a": 4.062, "c": 21.55}, "sites": [["Pt", "6c", 0, 0, 0.2035], ["Pt", "6c", 0, 0, 0.39], ["Sn", "3a", 0, 0, 0], ["Si", "3b", 0, 0, 0.5]], "relaxed_in": "r²SCAN", "before_relaxation": {"source": "a calculated one from the Alexandria database", "space_group": "C2/c", "cell": {"a": 14.553, "b": 4.114, "c": 7.09, "beta": 99.3}, "sites": [["Pt", "8f", 0.084, 0.2233, 0.9439], ["Pt", "8f", 0.1942, 0.2601, 0.648], ["Sn", "4e", 0, 0.2788, 0.25], ["Si", "4c", 0.25, 0.25, 0]]}}, "notes_on_the_results": {"notes": ["DFT reaches this structure both by itself and after a learned potential has taken the relaxation's first steps. No distortion of lower symmetry was looked for, except any that an order of spins or orbitals brings, so the crystal may be unstable against one.", "The crystal's relaxation began in space group C2/c with 12 atoms in the primitive cell, and ended within 0.03 Å of the higher symmetry of space group R-3m.", "No lower state came from starting with parallel spins."]}, "run_times": {"relaxation_and_ground_state": ["The learned potential PET-MAD, first guess at the structure, which DFT may not use (12 atoms): 16 s on 4 vCPUs (Intel Xeon).", "Our DFT code, r²SCAN single point, 8 runs: from 6 s (6 atoms, 432 k-points, light settings) to 23 s (12 atoms, 160 k-points, light settings) on 4 vCPUs (Intel Xeon), summing to 2.3 min.", "Our DFT code, r²SCAN single point, 3 runs (12 atoms): from 16 s to 19 s (both of those: 160 k-points, spin-polarised, light settings) on 16 vCPUs (Intel Xeon), summing to 52 s.", "Our DFT code, r²SCAN relaxation, 7 runs: from 9 s (12 atoms, 200 k-points, 4 steps) to 38 s (12 atoms, 200 k-points, 8 steps) on 16 vCPUs, summing to 2.6 min.", "Our DFT code, r²SCAN relaxation (6 atoms, 400 k-points, 5 steps): 18 s on 4 vCPUs (Intel Xeon).", "Our DFT code, r²SCAN single point with band energies (6 atoms, 500 k-points, bands at 213 k-points): 14 s on 4 vCPUs (Intel Xeon).", "Our DFT code, r²SCAN single point with density of states (6 atoms, 196 k-points, 1,568-point k-mesh for the density of states): 17 s on 4 vCPUs (Intel Xeon).", "Our DFT code, r²SCAN+SOC single point with density of states (6 atoms, 196 k-points, 1,568-point k-mesh for the density of states): 19 s on 16 vCPUs (Intel Xeon).", "Together these used 74 vCPU-minutes."]}}